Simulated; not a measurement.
{"formula": "CdS", "space_group": "P6_3mc", "property": "point defect", "of": {"defect": "S vacancy"}, "method": {"name": "r²SCAN+rVV10 supercell at one k-point, searched from several starting structures in PBEsol, corrected for its size, and set against HSE06's band edges, with the energies of the states that are stable or nearly so from a larger supercell of 96 atoms", "program": "VASP 6.6.1, with our DFT code for the band edges and the permittivity, and pydefect 0.10.1 for the correction", "known_error": "Seven anion vacancies' levels were 0.6 eV from measured ones on average; formation energies were 0.5 eV off for Schottky and Frenkel pairs, nearly all in halides, and a like calculation of neutral oxygen vacancies was 0.8 eV off; those tests had no larger supercell."}, "notes": ["Charges from +2 to 0 were calculated, in a supercell of 48 atoms whose images lie 10.7 Å apart. There, at one mean-value k-point, away from Γ, VASP relaxed seven defect structures with PBEsol, and then, with r²SCAN+rVV10, the best at each charge that the defect held. A relaxation stops, often at its first step in the second functional, once it is predicted to gain under 4 meV more in the first or 8 meV in the second, and that gain is counted. One that runs out of steps may have up to 50 meV left. The size correction (after Kumagai and Oba) uses a static permittivity of 8.5 to 9.1 by axis.", "The remaining notes are on the crystal's structure and ground state.", "The gap in r²SCAN+rVV10 is typically 20 to 30% too narrow, by our tests."], "caution": "Some of these results are doubtful; see the notes after them.", "structure": {"cell": {"a": 4.145, "c": 6.733}, "sites": [["Cd", "2b", "1/3", "2/3", 0], ["S", "2b", "1/3", "2/3", 0.377]], "relaxed_in": "r²SCAN+rVV10", "starting_structure": "a measured one from the Crystallography Open Database"}, "values": {"host_band_gap_eV": 2.23, "stable_charges": [2, 0], "further_charges_may_be_stable": true, "transition_levels": [{"charges": "+2/0", "above_valence_band_eV": 1.06, "below_conduction_band_eV": 1.17}], "formation_energy_with_fermi_level_at_valence_band_top_eV": {"+2": -0.87, "+1": 0.71, "0": 1.24}, "formation_energy_with_fermi_level_in_mid_gap_eV": 1.24, "growth_for_these_energies": {"favours_the_defect": "most", "chemical_potentials_from_elements_at_0_K_eV": {"S": -1.57}, "in_equilibrium_with": ["elemental Cd"]}, "opposite_growth": {"chemical_potentials_from_elements_at_0_K_eV": {"S": 0.0}, "in_equilibrium_with": ["elemental S"], "adds_to_formation_energy_eV": 1.57}}, "ground_state": {"method": "r²SCAN+rVV10", "program": "our DFT code", "energy_above_hull_meV_per_atom": 0, "magnetic_order": "none"}, "notes_on_the_results": {"notes": ["Aligned by the mean electrostatic potential, HSE06's valence-band top lies 0.37 eV below r²SCAN+rVV10's, and its conduction-band bottom 0.26 eV above r²SCAN+rVV10's, whose gap is 1.60 eV with the supercell's settings. Unless it is said below, a deep level stays put while those edges move, so its depth changes by that edge's shift.", "With r²SCAN+rVV10, VASP also relaxed the states that are stable or nearly so in a larger supercell, of 96 atoms whose images lie 13.5 Å apart, and corrected them likewise. That changed their energies by +0.01 eV at +2, 0.00 eV at +1 and −0.07 eV at 0. The results include those changes, while the structures and any other state's energy are the first cell's. Counting from the valence-band top, the first cell alone gave (+2/0) at 1.09 eV.", "The level (+2/0) takes more than one electron at once (negative U), and there the charge +1 lies 0.53 eV higher.", "At a charge of +2, its 4 nearest Cd (at first 2.53 Å away) move about 0.6 Å outwards. At a charge of 0, its 4 nearest Cd (at first 2.53 Å away) move by up to 0.5 Å outwards and 0.6 Å inwards.", "No run was made at a negative charge, since the search stops where PBEsol shows no level of the defect's own for more electrons, so such a state isn't ruled out.", "With the Fermi level less than 0.43 eV above the valence-band top its energy is below zero, so it would form until it had pushed the Fermi level back."]}, "run_times": {"this_property": ["Our DFT code, r²SCAN single point, 2 runs (4 atoms): 6 s (144 k-points) and 8 s (486 k-points) on 4 vCPUs (AMD EPYC).", "Our DFT code, r²SCAN single point with band energies, 3 runs (4 atoms): from 5 s (144 k-points, bands at 3 k-points) to 6 s (245 k-points, bands at 4 k-points) on 4 vCPUs (AMD EPYC), summing to 17 s.", "Our DFT code, HSE06 single point (4 atoms, 144 k-points): 10 s on 16 vCPUs (AMD EPYC).", "Our DFT code, r²SCAN DFPT Γ-point phonons, permittivity and Born charges with their ground state (4 atoms, 196 k-points, 600-point k-mesh for the density and further k-points of its own for the field's response): 61 s on 4 vCPUs (AMD EPYC).", "pydefect, finite-size charge corrections, 11 runs: 2 to 3 s each on 4 vCPUs, summing to 24 s.", "Its runs, timed or not, include those on the perfect crystal, and any on an element, but not those behind its hull of competing phases."]}}